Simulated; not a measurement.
{"formula": "RuMo2Se4", "space_group": "P-1", "property": "electric field gradients and quadrupole couplings", "method": {"name": "r²SCAN", "program": "dft", "known_error": "In our tests on 74 crystals, 83 quadrupole couplings of various elements lay typically 10% from the measured ones, and within 25% four times in five, though small ones can be far off."}, "notes": ["The gradients are for atoms at rest. Vzz is the tensor's principal value of largest size. A coupling is the size of eQVzz/h, for the isotope's tabulated quadrupole moment Q (Stone, IAEA, INDC(NDS)-0833, 2021). A site's number counts its element's sites in the structure's order."], "caution": "Some of these results are doubtful; see the notes after them.", "values": {"sites": {"Ru": {"Vzz_1e21_V_per_m2": 3.96, "asymmetry": 0.93, "isotope": "101Ru", "quadrupole_coupling_size_MHz": 44.0, "highest_NQR_line_MHz": 11.8}, "Mo1": {"Vzz_1e21_V_per_m2": -4.4, "asymmetry": 0.25, "Vzz_axis": "at 17° to its shortest bond (to Se)", "isotope": "95Mo", "quadrupole_coupling_size_MHz": 2.34, "highest_NQR_line_MHz": 0.693}, "Mo2": {"Vzz_1e21_V_per_m2": -4.05, "asymmetry": 0.3, "Vzz_axis": "at 13° to its shortest bond (to Se)", "isotope": "95Mo", "quadrupole_coupling_size_MHz": 2.15, "highest_NQR_line_MHz": 0.635}, "Se1": {"Vzz_1e21_V_per_m2": -14.7, "asymmetry": 0.29}, "Se2": {"Vzz_1e21_V_per_m2": 10.8, "asymmetry": 0.34}, "Se3": {"Vzz_1e21_V_per_m2": 12.4, "asymmetry": 0.16}, "Se4": {"Vzz_1e21_V_per_m2": 9.89, "asymmetry": 0.36}}}, "structure": {"cell": {"a": 6.705, "b": 6.709, "c": 6.814, "alpha": 92.14, "beta": 94.38, "gamma": 94.02}, "sites": [["Ru", "2i", 0.0504, 0.4108, 0.238], ["Mo", "2i", 0.0845, 0.7625, 0.448], ["Mo", "2i", 0.2633, 0.4589, 0.5906], ["Se", "2i", 0.1222, 0.285, 0.8825], ["Se", "2i", 0.2304, 0.1311, 0.3809], ["Se", "2i", 0.2769, 0.7873, 0.7835], ["Se", "2i", 0.3705, 0.6265, 0.2716]], "relaxed_in": "r²SCAN", "starting_structure": "a calculated one from the Materials Project"}, "ground_state": {"method": "r²SCAN", "program": "dft", "energy_above_hull_meV_per_atom": 0, "magnetic_order": "none"}, "notes_on_the_results": {"notes": ["By Löwdin's projections, Mo1's d orbitals hold 5.17 electrons, and dxy + dx²−y² − (dxz + dyz)/2 − dz² is −0.09, with z along the axis of Vzz; Mo2's d orbitals hold 5.18 electrons, and dxy + dx²−y² − (dxz + dyz)/2 − dz² is −0.07, with z along the axis of Vzz. These counts move charge from anions to cations, so they compare only between sites with like neighbours, and to about 0.03 electron. A positive imbalance makes Vzz more positive, but uneven p orbitals, which aren't counted, often outweigh it.", "Where the asymmetry is near 1, Vzz's sign and axis say little.", "The remaining notes are on the crystal's structure and ground state.", "At its size, the gap in r²SCAN is typically 20 to 40% too narrow, by our tests, and can be under half the real one."]}, "run_times": {"this_property": ["r²SCAN single point with electric field gradients (14 atoms, 128 k-points): 15 s on 16 vCPUs (AMD EPYC).", "r²SCAN single point (14 atoms, 128 k-points): 21 s on 16 vCPUs (AMD EPYC).", "Together these used 9.6 vCPU-minutes."]}}